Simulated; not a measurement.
{"property": "adsorption energy", "adsorbate": "Zr(NMe2)4", "adsorbate_name": "tetrakis(dimethylamido)zirconium", "adsorbate_formula": "C8H24N4Zr", "surface": "bare monoclinic HfO₂(001)", "series": ["Adsorption of compounds of Zr on bare monoclinic HfO₂(001), changing the ligands", "Adsorption of the compounds M(NMe2)4 on bare monoclinic HfO₂(001), changing the central atom M", "Adsorption of Zr(NMe2)4 on monoclinic HfO₂(001), changing how the surface is ended"], "definition": "The energy of the slab with one adsorbate, less those of the relaxed clean slab and the free adsorbate, so that a negative one means binding. It has no zero-point, thermal or spin–orbit term.", "method": "Plane-wave PAW DFT, with a dipole correction and Gaussian smearing of 0.01 eV, extrapolated to none. r²SCAN+rVV10 relaxed the slabs at a cutoff of 570 eV with the Γ point. rev-vdW-DF2, RPBE-D3, HSE06-D3 and ωB97M-V are self-consistent single points on those structures, at 510 eV (570 for ωB97M-V). D3 is the dftd3 library's, with zero damping for RPBE and Becke–Johnson damping for HSE06. The free adsorbate is in a box, at Γ, relaxed from a conformer that the learned potential OrbMol chose. The DFT code's cutoffs are the middle of a smooth edge, and its single points have its search for lower electronic states. The slab's runs have no spin, and that with the adsorbate was tested for a magnetic state.", "slab": "The slab was cut from the bulk crystal, with 4 trilayers, of which the lowest is held. Its back is bare and relaxed. Its cell has 64 O and 32 Hf, and one adsorbate on one side, which is 0.95 per nm².", "search": "The learned potential PET-MAD with D3 and another learned potential proposed poses from 240 starts and 48 further moves. DFT took a few steps in 6 trials, and went on to relax 2. The search was for the whole molecule, and didn't look for its reactions, whose products may lie much lower. Starts were put in contact, so a barrier may lie between the gas and a structure here.", "known_errors": "Against 25 measured energies of small molecules on bare MgO, TiO₂ and ZnO, r²SCAN+rVV10 passed our check. It missed them by 0.12 eV on average (20% of their mean), always binding too strongly, and changes between like cases by 0.08 eV (23%). The other methods' errors in the energies were 9% in rev-vdW-DF2, 17% in RPBE-D3, 24% in HSE06-D3 and 19% in ωB97M-V. None of those adsorbates had Zr, so this case counts as unchecked. In 76 adsorptions of molecules on silicon and, less often, its oxide and nitride, mostly weak ones, the mean differences from our values corrected to CCSD(T) were 8% (0.05 eV) for r²SCAN+rVV10, 10% for rev-vdW-DF2, 12% for ωB97M-V, 15% for RPBE-D3 and 17% for HSE06-D3. In 70 random cases, two searches that were at least as thorough as this one differed by over 0.05 eV in five (by up to 1.2 eV, or about 50%), and in a sixth only one of them found a minimum with the molecule whole. So a lower structure is missed in a few per cent or more. In 25 cases, 1.3 to 2 times the area moved the energy by 0.02 eV on average (1%), and 0.19 at most. In 27 cases on nine crystalline faces, a slab half as thick again moved it by 0.01 eV on average (1%) and 0.08 at most, but on rutile TiO₂(110) the thickness moved it by up to 0.3 eV (12%).", "notes": ["Relaxed again without the adsorbate, the slab ended 0.36 eV below its first form in r²SCAN+rVV10, and the energies count from that lower one. The search was then made again on the lowered slab, and its counts are of that second one."], "doubts": ["Some of these results are doubtful; see the notes after them."], "adsorption_energy_eV": {"r²SCAN+rVV10": -5.15, "rev-vdW-DF2": -4.43, "RPBE-D3": -4.32, "HSE06-D3": -5.26, "ωB97M-V": -5.56}, "agreement": "The 5 functionals agree on the sign. They span 1.24 eV, or 24% of r²SCAN+rVV10's value.", "in_r²SCAN+rVV10": {"geometry": {"about": "A bond here is a distance within 0.4 Å of the sum of two covalent radii, or 0.3 Å with H.", "binding": "2 of its N are each bonded to 1 Hf of the surface; its Zr is bonded to 2 O of the surface.", "bonds_to_the_surface": {"adsorbate N (which had bonds to 2 C and 1 Zr) to surface Hf (which had bonds to 5 O)": {"ang": [2.14, 2.25], "bond_index_ICOBI": [0.68, 0.54]}, "adsorbate Zr (which had bonds to 4 N) to surface O (which had bonds to 2 Hf)": {"ang": [2.19, 2.24], "bond_index_ICOBI": [0.46, 0.36]}}, "height_of_its_lowest_N_over_the_outermost_O_ang": 1.31, "its_most_changed_bonds_free_and_adsorbed_ang": {"Zr–N": [[2.058, 2.456], [2.059, 2.356], [2.058, 2.082], [2.058, 2.076]], "C–N": [[1.443, 1.485], [1.448, 1.487], [1.443, 1.468], [1.448, 1.468]]}, "largest_move_in_the_slab_but_for_H_ang": {"O": 0.32}, "shortest_distance_to_its_periodic_images_ang": 2.17}, "parts_of_the_energy_eV": {"straining_the_slab": 1.2, "straining_the_adsorbate": 2.9, "between_its_periodic_images_without_the_slab": -0.04, "joining_the_two_in_those_shapes": -9.21}, "rVV10's_term_within_the_whole_eV": -1.12, "bader_charges_e": {"net_on_the_adsorbate's_atoms": 0.17, "at_its_closest_bonds_before_and_after": {"adsorbate N (which had bonds to 2 C and 1 Zr)": [-1.26, -1.29], "surface Hf (which had bonds to 5 O)": [2.65, 2.66], "adsorbate Zr (which had bonds to 4 N)": [2.36, 2.48], "surface O (which had bonds to 2 Hf)": [-1.29, -1.35]}}, "dipole_of_the_free_adsorbate_debye": 0.03, "shift_of_the_vacuum_level_on_adsorption_eV": -1.15, "other_relaxed_structures": [{"binding": "2 of its N are each bonded to 1 Hf of the surface; its Zr is bonded to 2 O of the surface.", "closest_bonds": ["adsorbate N (which had bonds to 2 C and 1 Zr) to surface Hf (which had bonds to 5 O), 2.17 Å", "adsorbate N (which had bonds to 2 C and 1 Zr) to surface Hf (which had bonds to 5 O), 2.24 Å"], "energy_from_the_same_zero_eV": -5.05}], "structure": {"about": "In Å, from the slab's nearest atom, with z along the outward normal.", "cell_ang": [[10.179, 0.0, 0.0], [0.0, 10.368, 0.0], [0.0, 0.0, 34.0]], "adsorbate": ["Zr -1.83 0.00 2.54", "C -1.56 -2.73 4.00", "N -1.56 -1.28 4.15", "C -1.05 -0.93 5.46", "H -0.59 -3.16 4.28", "H -2.32 -3.20 4.65", "H -1.76 -3.04 2.97", "H -1.74 -1.26 6.26", "H -0.91 0.14 5.55", "H -0.08 -1.42 5.65", "C -4.27 -1.89 2.24", "N -4.10 -0.43 2.04", "C -4.85 0.21 3.15", "H -3.82 -2.46 1.42", "H -3.81 -2.22 3.17", "H -5.33 -2.16 2.28", "H -4.76 1.29 3.11", "H -4.48 -0.16 4.12", "H -5.91 -0.06 3.10", "C -2.61 1.89 4.83", "N -1.90 1.81 3.55", "C -1.39 3.14 3.24", "H -2.98 0.91 5.14", "H -3.46 2.57 4.76", "H -1.95 2.26 5.62", "H -0.80 3.13 2.33", "H -2.20 3.87 3.12", "H -0.74 3.50 4.05", "C 1.30 0.84 2.70", "N 0.56 -0.26 2.05", "C 1.06 -1.54 2.55", "H 0.94 1.81 2.35", "H 1.17 0.80 3.79", "H 2.37 0.77 2.47", "H 0.95 -1.61 3.63", "H 0.51 -2.38 2.10", "H 2.12 -1.66 2.31"], "nearest_atoms_of_the_slab": ["Hf 0.00 0.00 0.00", "O -1.62 -1.26 0.75", "O 3.44 -1.16 0.59", "O -1.22 1.37 0.87", "Hf -5.20 0.07 0.14", "O 4.12 1.64 0.88", "O -0.69 -4.21 0.78", "O -5.82 -4.18 0.75", "O -3.33 -3.83 -0.78", "O -3.24 3.88 0.59", "O 1.86 3.88 0.63", "Hf -1.58 -2.86 -0.43", "Hf -2.21 2.56 -0.39", "Hf -6.68 -2.80 -0.47", "O 1.43 1.28 -0.74", "O -5.18 -1.55 -1.40", "O -3.67 1.25 -0.80", "Hf -4.58 -5.28 -0.24", "Hf 2.94 2.58 -0.36", "Hf 0.54 5.06 -0.24", "O 1.76 -3.85 -0.81", "O -0.07 -1.61 -1.31", "O -0.53 3.61 -1.28", "O -2.51 -1.90 -2.17"]}}, "orbital_levels_from_the_vacuum_eV": {"about": "A thin slab's edges differ from a thick crystal's, and may be those of either face. An empty level within 1.2 eV of the vacuum is left out.", "r²SCAN+rVV10": {"free_adsorbate": {"highest_filled": -4.71}, "clean_slab_on_the_mesh": {"highest_filled": -7.71, "lowest_empty": -3.46}, "with_the_adsorbate_on_the_mesh": {"highest_filled": -5.04, "lowest_empty": -2.31, "shares_of_those_on_the_adsorbate": [0.99, 0.0]}}, "HSE06": {"free_adsorbate": {"highest_filled": -5.35}, "clean_slab_on_the_mesh": {"highest_filled": -8.46, "lowest_empty": -3.11}, "with_the_adsorbate_on_the_mesh": {"highest_filled": -5.63, "lowest_empty": -2.0, "shares_of_those_on_the_adsorbate": [0.99, 0.0]}}}, "notes_on_the_results": {"doubts": ["It counts as whole, but has 1 Zr–N bond stretched by over 18%, and so has gone part of the way to a reaction.", "The clean slab wasn't at its lowest form, and may have lower ones still."]}, "runs_below": "They are those on the slab with its adsorbate, and any that ran out of memory. The references' had like inputs, and are left out with their warnings. The first steps were stopped after six on purpose, which the DFT code can call a failure.", "run_times": ["run in the DFT code that needed more memory, 3 runs: 66 to 1,157 s each on 8 vCPUs (AMD EPYC, Intel Xeon).", "relaxations with a learned potential, and not DFT, 2 runs (133 atoms): 30 to 71 s each on one shared H100.", "search for poses with the learned potential PET-MAD-S 1.6.0 and D3, 2 runs (133 atoms): 1,420 to 2,333 s each on 16 vCPUs (AMD EPYC, Intel Xeon).", "r²SCAN+rVV10 first steps from several poses in the DFT code, 5 runs (133 atoms): 269 to 786 s each on 8 vCPUs (AMD EPYC, Intel Xeon).", "r²SCAN+rVV10 relaxation, 6 runs (133 atoms): 77 to 1,040 s each on 8 vCPUs (AMD EPYC, Intel Xeon).", "r²SCAN+rVV10 single point, 4 runs (133 atoms): 362 to 1,313 s each on 8 vCPUs (AMD EPYC, Intel Xeon).", "rev-vdW-DF2 and RPBE single points (133 atoms): 70 s on 8 vCPUs (AMD EPYC).", "HSE06 single point (133 atoms): 1,316 s on 8 vCPUs (Intel Xeon).", "ωB97M-V single point (133 atoms): 1,402 s on 16 vCPUs (Intel Xeon)."]}